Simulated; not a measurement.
{"formula": "BaTe", "space_group": "P6_3/mmc", "property": "effective masses", "method": {"name": "r²SCAN+rVV10 without spin–orbit coupling or phonons, as the bare bands' conductivity masses, averaged over each edge's carriers at 300 K", "program": "The DFT code and BoltzTraP2 26.3.1", "known_error": "In our tests against HSE06 with spin–orbit coupling, r²SCAN's mean masses were 8% off for the electrons of 12 semiconductors and 13% off for the holes of nine, which were mostly too light."}, "notes": ["A carrier's mass is the harmonic mean over directions.", "The distance to the next band is the least at one k-point, among the states within 0.1 eV of the edge.", "Spin–orbit coupling on its heavy atoms can change the masses markedly.", "The remaining notes are on the crystal's structure and ground state.", "The gap in r²SCAN+rVV10 is typically 20 to 30% too narrow, by our tests."], "structure": {"cell": {"a": 4.803, "c": 8.586}, "sites": [["Ba", "2c", "1/3", "2/3", 0.25], ["Te", "2a", 0, 0, 0]], "relaxed_in": "r²SCAN+rVV10", "starting_structure": "a calculated one from the Alexandria database"}, "values": {"electron_mass_mₑ": 0.52, "electron_masses_by_direction_mₑ": {"in the ab plane": 0.65, "along c": 0.37}, "electron_density_of_states_mass_mₑ": 1.2, "effective_density_of_conduction_states_at_300_K_per_cm3": 3.5e+19, "conduction_bottom_at": "M", "distance_to_the_next_conduction_band_eV": 1.71, "hole_mass_mₑ": 0.39, "hole_masses_by_direction_mₑ": {"in the ab plane": 1.6, "along c": 0.16}, "hole_density_of_states_mass_mₑ": 0.65, "effective_density_of_valence_states_at_300_K_per_cm3": 1.3e+19, "valence_top_at": "Γ", "distance_to_the_next_valence_band_eV": 0.55}, "ground_state": {"method": "r²SCAN+rVV10", "program": "dft", "energy_above_hull_meV_per_atom": 79, "magnetic_order": "none"}, "notes_on_the_results": {"notes": ["The remaining notes are on the crystal's structure and ground state.", "The crystal lies 79 meV per atom above another structure of this formula, a measured one (COD 9008602) in space group Fm-3m."]}, "run_times": {"this_property": ["r²SCAN+rVV10 single point with band energies, 4 runs (4 atoms, 75 k-points): from 5 s (bands at 36 k-points) to 9 s (bands at 224 k-points) on 4 vCPUs (AMD EPYC), summing to 29 s.", "r²SCAN+rVV10 single point with band energies, 2 runs (4 atoms, 75 k-points, bands at 320 k-points): 7 s each on 16 vCPUs (AMD EPYC).", "BoltzTraP2, band interpolation and Boltzmann transport (4 atoms, 2 bands, 478 irreducible k-points): 23 s on 4 vCPUs (AMD EPYC).", "Together these used 7.2 vCPU-minutes."]}}